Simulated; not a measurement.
{"formula": "AgCoTe4", "space_group": "C2/m", "property": "surface energy and work function", "of": {"face": "(2 0 -1)", "terminations": ["Te, with Ag at 0.46 Å beneath it as cut", "Te, with Co at 0.26 Å beneath it as cut"]}, "method": {"name": "r²SCAN+rVV10 on a slab", "program": "dft", "known_error": "In our r²SCAN tests, work functions were 0.2 eV too low on average and up to 0.7 (37 faces of 16 crystals), and five elements' mean surface energies within 21% of measurement; compounds' are untested."}, "notes": ["The slab has no spin, so any moment that Co would take up at the face is left out.", "The surface stress is rough: in our test on one face of a metal, it went from 0.8 to 1.9 N/m with the mesh and the thickness.", "The cut breaks 4.0 Ag–Te (2.75 Å) and 4.0 Co–Te (2.51 Å) bonds per nm², for the two new faces together.", "The slab's two sides differ, so its energy and stress are their means, and any pair of numbers is in the order of the terminations.", "The slab is bare and stoichiometric. A learned potential (PET-OMat) chose its cut and starting positions, from which r²SCAN+rVV10 relaxed it, with its middle held. A reconstruction may have been missed, and no other thickness was tried.", "The values leave out spin–orbit coupling."], "structure": {"cell": {"a": 12.588, "b": 3.915, "c": 7.344, "beta": 124.35}, "sites": [["Ag", "2a", 0, 0, 0], ["Co", "2d", 0, 0.5, 0.5], ["Te", "4i", 0.1168, 0, 0.777], ["Te", "4i", 0.3569, 0, 0.6367]], "relaxed_in": "r²SCAN+rVV10", "starting_structure": "a calculated one from the Alexandria database", "slab": {"atoms": 18, "thickness_A": 17.8, "surface_cell": {"a": 3.92, "b": 6.72, "gamma": 73.1}}}, "values": {"mean_surface_energy_J_per_m2": 0.66, "work_function_eV": [4.83, 5.12], "mean_tensile_surface_stress_averaged_over_directions_N_per_m": 1.1, "outer_atoms_move_out_from_slab_middle_A": [{"Te": 0.22}, {"Te": -0.01}]}, "ground_state": {"method": "r²SCAN+rVV10", "program": "dft", "energy_above_hull_meV_per_atom": 40, "magnetic_order": "none"}, "notes_on_the_results": {"notes": ["Another cut of this face gives 0.63 J/m², as the mean of its two sides.", "Another cut of this face gives 0.74 J/m²."]}, "run_times": {"this_property": ["The learned potential PET-OMat, first guess at the structure, which DFT may not use (6 atoms): 9 s on 4 vCPUs (AMD EPYC).", "The learned potential PET-OMat, screening and relaxations of candidate slabs, 3 runs (at most 112 atoms): from 42 s (1 face) to 5.3 min (15 faces) on 16 vCPUs (AMD EPYC), summing to 6.9 min.", "r²SCAN+rVV10 relaxation in a fixed cell, 6 runs (cell with vacuum): from 52 s (18 atoms, 60 k-points, 4 steps) to 5.8 min (36 atoms, 30 k-points, 9 steps) on 16 vCPUs (Intel Xeon), summing to 15 min.", "r²SCAN+rVV10 single point, 11 runs: from 28 s (6 atoms, 1,386 k-points) to 2.0 min (36 atoms, 63 k-points, cell with vacuum) on 16 vCPUs, summing to 12 min.", "Together these used 9.3 vCPU-hours.", "These runs were for 6 cuts of its faces together."]}}